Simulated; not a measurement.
{"formula": "BaAu2SiTe4", "space_group": "I-42m", "property": "Mössbauer parameters", "of": {"nucleus": "197Au"}, "method": {"name": "r²SCAN+rVV10", "program": "dft", "known_error": "Those of linear gold(I) were 11 to 38% too small, and those of square-planar gold(III) up to 1.9 mm/s off, most of all where the measured one is near zero."}, "notes": ["Spin–orbit coupling is left out, which can move the gradients at and beside Au and Te. In our tests it moved some heavy elements' by next to nothing, and Bi's in Bi₂Se₃ by over half."], "structure": {"cell": {"a": 7.493, "c": 8.805}, "sites": [["Ba", "2a", 0, 0, 0], ["Au", "4d", 0, 0.5, 0.25], ["Si", "2b", 0, 0, 0.5], ["Te", "8i", 0.1957, 0.1957, 0.3383]], "relaxed_in": "r²SCAN+rVV10", "starting_structure": "a calculated one from the Alexandria database"}, "values": {"sites": {"Au": {"isomer_shift_mm_per_s": null, "quadrupole_splitting_mm_per_s": 2.2, "Vzz_1e21_V_per_m2": 20.8, "asymmetry": 0, "Vzz_axis": "along c"}}}, "ground_state": {"method": "r²SCAN+rVV10", "program": "dft", "energy_above_hull_meV_per_atom": 115, "magnetic_order": "none"}, "notes_on_the_results": {"notes": ["The parameters are for atoms at rest. Velocities are for the γ ray of 77.3 keV. The splitting has the sign of eQVzz, for the ground level's tabulated quadrupole moment Q of +547 mb (Stone, IAEA, INDC(NDS)-0833, 2021).", "At Au the isomer shift comes out as −0.62 mm/s.", "By Löwdin's projections in the DFT code, Au's d orbitals hold 9.81 electrons, and dxy + dx²−y² − (dxz + dyz)/2 − dz² is −0.05, with z along the axis of Vzz. These counts move charge from anions to cations, so they compare only between sites with like neighbours, and to about 0.03 electron. A positive imbalance makes Vzz more positive, but uneven p orbitals, which aren't counted, often outweigh it.", "The isomer shift is against a source in Pt, from the density at the nucleus by a straight line that is fitted to the measured shifts of 12 sites. It misses those by nearly a fifth of their range, so the shift isn't given as a value.", "The remaining notes are on the crystal's structure and ground state.", "Another structure of this formula, one from OQMD in space group I222, lies 76 meV per atom below the crystal."]}, "run_times": {"this_property": ["r²SCAN+rVV10 single point with electric field gradients (8 atoms, 12×12×12 k-mesh): 3.3 min on 4 vCPUs (Intel Xeon).", "r²SCAN+rVV10 single point with electric field gradients on a coarser k-mesh as a check (8 atoms, 720 k-points): 50 s on 4 vCPUs (Intel Xeon).", "r²SCAN+rVV10 single point (8 atoms, 7×7×7 k-mesh): 50 s on 4 vCPUs (Intel Xeon).", "Together these used 20 vCPU-minutes."]}}